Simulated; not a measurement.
{"formula": "In8As7P", "space_group": "F-43m", "property": "point defect", "of": {"defect": "In vacancy", "site": ["In", "16e", 0.1251, 0.1251, 0.1251]}, "method": {"name": "HSE06 supercell at one k-point, with the atoms held where r²SCAN+rVV10 left them after a search in PBEsol, and corrected for its size", "program": "VASP 6.6.1, with our DFT code for the band gap and the permittivities, and pydefect 0.10.1 for the correction", "known_error": "This sort of defect wasn't checked systematically, but donors' levels deeper than 0.1 eV were 0.3 eV from measured ones on average, and anion vacancies' 0.5 eV."}, "notes": ["A shallow level's depth isn't the hybrid's own, since the model takes its mass and permittivity from the study in r²SCAN."], "caution": "Some of these results are doubtful; see the notes after them.", "structure": {"cell": {"a": 12.114}, "sites": [["In", "16e", 0.1251, 0.1251, 0.1251], ["In", "16e", 0.6228, 0.6228, 0.6228], ["As", "4a", 0, 0, 0], ["As", "24g", 0.5004, 0.25, 0.25], ["P", "4b", 0.5, 0.5, 0.5]], "relaxed_in": "r²SCAN+rVV10", "starting_structure": "an ordered model of a disordered alloy, made by putting other elements into a structure from the Materials Project or the Crystallography Open Database and relaxing it with the learned potential PET-OMat"}, "values": {"host_band_gap_eV": 0.53, "stable_charges": [3, 1, 0], "transition_levels": [{"charges": "+3/+1", "above_valence_band_eV": 0.26, "below_conduction_band_eV": 0.27}, {"charges": "+1/0", "above_valence_band_eV": 0.53, "below_conduction_band_eV": 0.0, "kind": "shallow donor"}]}, "ground_state": {"method": "r²SCAN+rVV10", "program": "our DFT code", "energy_above_hull_meV_per_atom": 2, "magnetic_order": "none"}, "notes_on_the_results": {"notes": ["Charges from +3 to −3 were calculated, in a supercell of 64 atoms whose images lie 12.1 Å apart. There, at one mean-value k-point, away from Γ, VASP relaxed about 26 defect structures with PBEsol, and then, with r²SCAN+rVV10, the best at each charge that the defect held. A relaxation stops, often at its first step in the second functional, once it is predicted to gain under 4 meV more in the first or 8 meV in the second, and that gain is counted. One that runs out of steps may have up to 50 meV left. The size correction (after Kumagai and Oba) uses a static permittivity of 14.5, from our DFT code's perturbation theory with r²SCAN. That functional gives this crystal a direct gap of only 0.26 eV, so the permittivity is a rough one, from a coarse k-mesh that avoids the points of high symmetry. Of two sites it is on the one that is lowest at a charge of −3, by 0.16 eV in PBEsol. Its other charges were started only there, and on another site its levels may differ.", "VASP then ran HSE06 on seven of the defect's structures and on the perfect cell, with the atoms held. Those are the states that were stable in r²SCAN or might become so, and the hybrid hasn't tested any other charge. The valence-band top is the perfect cell's highest level, moved by r²SCAN's step from its k-point to the true top, and the gap of 0.5 eV is HSE06's by our DFT code.", "As the Fermi level rises through the gap, the defect's charge goes from +3 to +1, then 0. (+3/+1) lies 0.26 eV above the valence-band top and 0.27 eV below the conduction-band bottom. It takes more than one electron at once (negative U), and there the charge +2 lies 0.23 eV higher. (+1/0) is shallow: no deeper state of its electron was found, and a hydrogen-like model with a calculated band mass of 0.051 free-electron masses binds it by under 0.01 eV. No negative state was found to be stable in the gap (though the crossing (+1/−2) lies only 0.16 eV inside the conduction band).", "Counting from the valence-band top, the study from r²SCAN+rVV10's energies, in the same gap, has (+3/+1) at 0.06 eV; (+1/0) shallow, under 0.01 eV from the conduction-band bottom by a hydrogen-like model.", "At a charge of +1, one As atom nearby moves 2.6 Å, into the empty site, and then has 3 As at 2.50 Å. At a charge of +3, one As atom nearby moves 2.5 Å, into the empty site, and then has 3 As at 2.49 Å.", "Where this defect's charge is +3, an atom has left its site, or a carrier lies some way off, so the defect has no clear centre. The size correction's point charge is then put at whichever of several places, among the defect's parts, makes the correction largest. One point charge describes so extended a defect only roughly, so that energy and its levels are less sure.", "At a charge of −1 or above, the vacancy's holes can bond the anions around it in many ways. So further starting structures brought those anions together, or moved one towards the empty site. The most promising new structures, if any, were also relaxed in r²SCAN+rVV10, and count where it finds them clearly lower. A still lower one isn't ruled out. That near the valence-band top, and at so high a charge, (+3/+1) may not lie in the gap at all, given the error of the correction for the cell's size.", "At a charge of +1 and +3 it has in effect become As on In's site beside a vacancy of As. No barrier to that change was calculated, so a plain vacancy may persist, with other levels. With so narrow a gap in r²SCAN the bands are far from parabolic, so the band mass is rough, and so is a shallow level's depth. Only the nearest neighbours are listed, so longer bonds may be left out.", "The remaining notes are on the crystal's structure and ground state.", "In r²SCAN+rVV10, a gap as narrow as this crystal's is often half the real one, or less."]}, "run_times": {"this_property": ["Our DFT code, r²SCAN single point, 2 runs (16 atoms): 9 s (3×3×3 k-mesh) and 18 s (5×5×5 k-mesh) on 4 vCPUs (AMD EPYC).", "Our DFT code, r²SCAN single point with band energies (16 atoms, 4×4×4 k-mesh, bands at 32 k-points): 14 s on 16 vCPUs (AMD EPYC).", "Our DFT code, r²SCAN single point with band energies, 3 runs (16 atoms, 4×4×4 k-mesh): from 13 s (bands at 2 k-points) to 17 s (bands at 4 k-points) on 4 vCPUs (AMD EPYC), summing to 45 s.", "Our DFT code, HSE06 single point (16 atoms, 4×4×4 k-mesh): 1.7 min on 16 vCPUs (AMD EPYC).", "Our DFT code, HSE06 single point with band energies (16 atoms, 4×4×4 k-mesh, bands at 2 k-points): 2.8 min on 16 vCPUs (AMD EPYC).", "Our DFT code, r²SCAN DFPT permittivity and Born charges with their ground state (16 atoms, 3×3×3 k-mesh): 91 s on 16 vCPUs (AMD EPYC).", "Our DFT code, r²SCAN DFPT Γ-point phonons with their ground state (16 atoms, 3×3×3 k-mesh): 12 min on 16 vCPUs (AMD EPYC).", "pydefect, finite-size charge corrections, 36 runs: 2 to 5 s each on 4 vCPUs, summing to 95 s.", "Its runs, timed or not, include those on the perfect crystal, and the semilocal search for the defect's structures."]}}